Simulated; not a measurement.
{"material": "CoAl(110) on ThO₂(110) (fluorite structure)", "family": "metal films on oxides and halides", "design": {"metal": "CoAl(110)", "substrate": "ThO2(110)"}, "interface": "CoAl(110) on ThO₂(110) (fluorite structure)", "metal_structure": "caesium chloride", "model": "A clean film on a clean face, at 0 K. It is strained to a common cell with at least six of its atoms to a layer, and never to a smaller one or a multiple of that, even where the two lattices match, so it usually meets the face at many different sites. The work of adhesion is the work to part them, or twice the metal's surface energy if that is less. The contact angle follows from it by the Young–Dupré equation.", "method": "r²SCAN+rVV10 with PAW at 450 eV, in the DFT code. The learned potential PET-MAD searched for the face's reconstruction and the film's placing, and DFT relaxed the lowest that it found, with the ceramic's lower half held and the film's outer layers rigid. There is no dipole correction. Each material's crystal and surface energy, and an insulator's band edges, were calculated once beforehand, and aren't among this design's timed runs.", "check_against_measurements": {"summary": "The work of adhesion was compared with published wetting, mostly read at second hand (Harding 1970, Ogino 1973, Li 1992, Gladkikh 2015, and others). Nearly all is of liquid drops, whose works were divided by 0.78, the median ratio of the liquids' measured tensions to the calculated surface energies. On 46 pairs, changes were 0.73 J/m² off, against 0.84 for predicting none, but changes of substrate alone were no better than predicting none, and Fe, Co and Ni on silica came out about 1 J/m² too low. So the least change is supported only for a change of metal. A single contact angle, fitted to all pairs, does better, at 0.60. Pairs that reacted in the laboratory were left out, though some are allowed here, such as Ti on MgO. The angle was not scored, and the height and the barrier are unchecked. Three pairs that were found later, on Y₂O₃ and BaTiO₃, were missed by 0.4 to 0.6 J/m², and leave those figures nearly as they are. Only 16 of the listed crystals were compared, so the rest are unchecked, as are films of Sb, Bi and compounds.", "properties": {"work of adhesion": {"bar": "missed, with an error in a change of 0.73 J/m² where at most 0.45 was allowed, and 73% of signs right where 80% were needed", "least_change_taken_as_resolved": "0.8 J/m²"}}, "failed": {"a work of adhesion's change between two substrates": "an error in a change of 0.68 J/m², against a bar of 0.45 and 0.60 for predicting no change"}}, "warnings": ["The film is perfectly ordered, and none of its elements is let gather at a face. Its contact angle is only formal."], "caution": "Some of these results are doubtful; see the notes after them.", "work_of_adhesion_J_per_m2": 1.1, "work_to_part_J_per_m2": 1.1, "work_to_part_before_sides_relax_J_per_m2": 1.66, "work_to_part_by_PET_MAD_J_per_m2": 0.64, "given_back_as_sides_relax_J_per_m2": {"film": 0.32, "ceramic": 0.24}, "contact_angle_degrees": 126, "metal_surface_energy_J_per_m2": 2.67, "ceramic_surface_energy_mean_of_both_faces_J_per_m2": 1.63, "first_layer_above_highest_ceramic_atom_angstrom": 2.45, "first_layer_to_nearest_ceramic_atom": {"Al–O": {"least_angstrom": 1.85, "mean_angstrom": 2.92, "film_atoms": 6, "film_atoms_near_the_least": 2, "near_means_within_angstrom": 0.35}, "Al–Th": {"least_angstrom": 3.18, "mean_angstrom": 3.4, "film_atoms": 6, "film_atoms_near_the_least": 4, "near_means_within_angstrom": 0.35}, "Co–O": {"least_angstrom": 3.12, "mean_angstrom": 3.28, "film_atoms": 6, "film_atoms_near_the_least": 4, "near_means_within_angstrom": 0.35}, "Co–Th": {"least_angstrom": 2.96, "mean_angstrom": 3.57, "film_atoms": 6, "film_atoms_near_the_least": 1, "near_means_within_angstrom": 0.35}}, "in_the_top_angstrom_of_a_cell_of_the_bare_face": "2 O and 1 Th", "area_angstrom2": 66.2, "film_principal_strains": [-0.0086, -0.0086], "angle_as_laid_between_film_shortest_in_plane_bond_and_face_shortest_repeat_degrees": 35.3, "k_mesh": [4, 3, 1], "electron_barrier_with_HSE06_edges_eV": 3.16, "ceramic_HSE06_gap_on_its_mesh_eV": 6.26, "barrier_range_over_the_middle_atoms_eV": 0.46, "barrier_definition": "The bulk's HSE06 conduction edge, lined up on the electrostatic potential at the slab's middle atoms, less the slab's r²SCAN+rVV10 Fermi level. The range is the span of those atoms' line-ups. That span is between single sites of a thin, relaxed slab, and isn't the mean's error. In 173 test designs the innermost atoms alone moved the mean by at most about 0.25 eV.", "bulk_HSE06_and_r2SCAN_edges_seconds_on_16_CPUs": 8, "crystals": ["CoAl is indexed in Pm-3m, with a = 2.818 Å, as DFT relaxed it. It started from the Materials Project's entry mp-284, which PET-MAD relaxed first."], "structure_relaxed_by_PET_MAD": {"cell_angstrom": [[3.951, 5.587, 0.0], [-7.901, 5.587, 0.0], [0.0, 0.0, 27.641]], "elements": ["O", "O", "O", "Th", "Th", "Th", "O", "O", "O", "O", "O", "O", "Th", "Th", "Th", "O", "O", "O", "O", "O", "O", "Th", "Th", "Th", "O", "O", "O", "O", "O", "O", "Th", "Th", "Th", "O", "O", "O", "O", "O", "O", "Th", "Th", "Th", "O", "O", "O", "Al", "Al", "Al", "Al", "Al", "Al", "Co", "Co", "Co", "Co", "Co", "Co", "Al", "Al", "Al", "Al", "Al", "Al", "Co", "Co", "Co", "Co", "Co", "Co", "Al", "Al", "Al", "Al", "Al", "Al", "Co", "Co", "Co", "Co", "Co", "Co", "Al", "Al", "Al", "Al", "Al", "Al", "Co", "Co", "Co", "Co", "Co", "Co"], "positions_angstrom": [[-5.926, 4.272, 5.5], [1.975, 4.272, 5.5], [-1.975, 4.272, 5.5], [-3.95, 5.588, 5.588], [-7.9, 5.588, 5.588], [0.001, 5.588, 5.588], [-1.975, 6.902, 5.5], [-5.926, 6.902, 5.5], [1.975, 6.902, 5.5], [-3.95, 6.968, 7.403], [0.0, 1.381, 7.403], [0.0, 6.968, 7.403], [-1.975, 8.381, 7.338], [-5.925, 8.381, 7.338], [-1.975, 2.794, 7.338], [-3.95, 9.793, 7.403], [0.0, 4.206, 7.403], [-3.95, 4.206, 7.403], [-5.926, 4.19, 9.384], [1.975, 4.19, 9.384], [-1.975, 4.19, 9.384], [-3.95, 5.587, 9.384], [0.0, 0.0, 9.384], [-0.0, 5.587, 9.384], [-1.975, 6.984, 9.384], [-5.926, 6.984, 9.384], [-1.975, 1.397, 9.384], [-4.054, 6.975, 11.402], [0.067, 1.367, 11.394], [0.027, 7.002, 11.307], [-1.974, 8.384, 11.398], [-5.933, 8.402, 11.431], [-1.962, 2.78, 11.433], [-3.976, 9.763, 11.305], [-0.065, 4.222, 11.384], [-3.846, 4.203, 11.404], [-5.943, 4.331, 13.112], [1.977, 4.28, 13.175], [-1.941, 4.193, 13.62], [-3.946, 5.591, 13.326], [-7.935, 5.526, 13.241], [0.04, 5.662, 13.24], [-1.964, 6.856, 13.116], [-5.929, 6.989, 13.633], [1.971, 6.915, 13.197], [1.999, 9.688, 15.477], [-1.95, 12.652, 15.492], [-0.618, 8.821, 16.088], [-3.274, 16.254, 16.254], [-4.558, 11.664, 16.263], [0.685, 13.512, 16.086], [0.029, 11.168, 16.187], [-3.928, 13.962, 16.254], [-2.589, 10.289, 16.189], [2.659, 12.042, 16.185], [-6.555, 12.997, 16.206], [-1.276, 14.925, 16.21], [1.346, 11.624, 18.126], [-2.591, 14.409, 18.144], [-1.278, 10.704, 18.129], [0.023, 6.98, 18.137], [-5.245, 13.507, 18.148], [-3.906, 9.761, 18.14], [0.704, 9.306, 18.152], [-3.232, 12.101, 18.195], [-1.942, 8.371, 18.167], [-4.599, 15.817, 18.195], [-5.892, 11.164, 18.217], [-0.636, 13.024, 18.152], [2.01, 9.767, 20.148], [-1.941, 12.561, 20.148], [-0.624, 8.836, 20.148], [-3.258, 16.285, 20.148], [-4.575, 11.63, 20.148], [0.693, 13.492, 20.148], [0.034, 11.164, 20.148], [-3.916, 13.958, 20.148], [-2.599, 10.233, 20.148], [2.668, 12.095, 20.148], [-6.55, 13.026, 20.148], [-1.283, 14.889, 20.148], [1.351, 11.63, 22.141], [-2.599, 14.423, 22.141], [-1.283, 10.698, 22.141], [0.034, 6.974, 22.141], [-5.233, 13.492, 22.141], [-3.916, 9.767, 22.141], [0.693, 9.302, 22.141], [-3.258, 12.095, 22.141], [-1.941, 8.371, 22.141], [-4.575, 15.82, 22.141], [-5.892, 11.164, 22.141], [-0.624, 13.026, 22.141]]}, "structure_relaxed_by_DFT": {"cell_angstrom": [[3.951, 5.587, 0.0], [-7.901, 5.587, 0.0], [0.0, 0.0, 27.641]], "elements": ["O", "O", "O", "Th", "Th", "Th", "O", "O", "O", "O", "O", "O", "Th", "Th", "Th", "O", "O", "O", "O", "O", "O", "Th", "Th", "Th", "O", "O", "O", "O", "O", "O", "Th", "Th", "Th", "O", "O", "O", "O", "O", "O", "Th", "Th", "Th", "O", "O", "O", "Al", "Al", "Al", "Al", "Al", "Al", "Co", "Co", "Co", "Co", "Co", "Co", "Al", "Al", "Al", "Al", "Al", "Al", "Co", "Co", "Co", "Co", "Co", "Co", "Al", "Al", "Al", "Al", "Al", "Al", "Co", "Co", "Co", "Co", "Co", "Co", "Al", "Al", "Al", "Al", "Al", "Al", "Co", "Co", "Co", "Co", "Co", "Co"], "positions_angstrom": [[-5.926, 4.272, 5.5], [1.975, 4.272, 5.5], [-1.975, 4.272, 5.5], [-3.95, 5.588, 5.588], [-7.9, 5.588, 5.588], [0.001, 5.588, 5.588], [-1.975, 6.902, 5.5], [-5.926, 6.902, 5.5], [1.975, 6.902, 5.5], [-3.95, 6.968, 7.403], [0.0, 1.381, 7.403], [0.0, 6.968, 7.403], [-1.975, 8.381, 7.338], [-5.925, 8.381, 7.338], [-1.975, 2.794, 7.338], [-3.95, 9.793, 7.403], [0.0, 4.206, 7.403], [-3.95, 4.206, 7.403], [-5.926, 4.19, 9.384], [1.975, 4.19, 9.384], [-1.975, 4.19, 9.384], [-3.95, 5.587, 9.384], [0.0, 0.0, 9.384], [0.0, 5.587, 9.384], [-1.975, 6.984, 9.384], [-5.926, 6.984, 9.384], [-1.975, 1.397, 9.384], [-4.043, 6.979, 11.398], [0.064, 1.378, 11.382], [0.026, 7.003, 11.311], [-1.974, 8.381, 11.388], [-5.934, 8.398, 11.394], [-1.963, 2.777, 11.393], [-3.976, 9.76, 11.312], [-0.059, 4.211, 11.381], [-3.855, 4.196, 11.398], [-5.942, 4.328, 13.131], [1.979, 4.264, 13.201], [-1.95, 4.188, 13.636], [-3.947, 5.586, 13.273], [-7.947, 5.52, 13.204], [0.05, 5.657, 13.203], [-1.956, 6.852, 13.136], [-5.938, 6.985, 13.642], [1.975, 6.911, 13.196], [1.974, 9.686, 15.481], [-1.948, 12.651, 15.488], [-0.622, 8.821, 16.095], [-3.298, 16.266, 16.281], [-4.561, 11.652, 16.285], [0.662, 13.508, 16.093], [0.016, 11.167, 16.231], [-3.936, 13.961, 16.261], [-2.586, 10.287, 16.211], [2.628, 12.042, 16.213], [-6.553, 13.004, 16.212], [-1.305, 14.915, 16.214], [1.332, 11.631, 18.154], [-2.608, 14.418, 18.162], [-1.291, 10.698, 18.156], [0.012, 6.981, 18.154], [-5.252, 13.499, 18.164], [-3.92, 9.762, 18.154], [0.697, 9.3, 18.165], [-3.239, 12.103, 18.209], [-1.954, 8.371, 18.171], [-4.62, 15.815, 18.209], [-5.905, 11.165, 18.234], [-0.655, 13.031, 18.165], [1.997, 9.768, 20.169], [-1.954, 12.562, 20.169], [-0.637, 8.837, 20.169], [-3.27, 16.286, 20.169], [-4.587, 11.631, 20.169], [0.68, 13.493, 20.169], [0.022, 11.165, 20.169], [-3.929, 13.958, 20.169], [-2.612, 10.234, 20.169], [2.655, 12.096, 20.169], [-6.563, 13.027, 20.169], [-1.295, 14.89, 20.169], [1.338, 11.631, 22.161], [-2.612, 14.424, 22.161], [-1.295, 10.7, 22.161], [0.022, 6.975, 22.161], [-5.246, 13.493, 22.161], [-3.929, 9.768, 22.161], [0.68, 9.303, 22.161], [-3.27, 12.096, 22.161], [-1.954, 8.372, 22.161], [-4.587, 15.821, 22.161], [-5.904, 11.165, 22.161], [-0.637, 13.027, 22.161]]}, "notes_on_the_results": {"warnings": ["The ceramic's top, from which the height is taken, is at its highest O, and 0.36 Å above the bare face's. Of the atoms in its outer 1 Å, 2 of 6 O have risen by 0.36 Å and 2 of 6 O have sunk by 0.14 Å. The rest have kept their heights within 0.1 Å."]}, "run_times": ["search of a film's placings with PET-MAD (93 atoms): 83 s on 16 vCPUs (AMD EPYC).", "r²SCAN+rVV10 relaxation of a slab, 5 runs (45 to 93 atoms): 57 to 573 s each on 16 vCPUs (AMD EPYC, Intel Xeon).", "r²SCAN+rVV10 levels of a slab (93 atoms): 85 s on 16 vCPUs (Intel Xeon)."]}